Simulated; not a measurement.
{"formula": "LiMn3Cl8", "space_group": "C2/m", "property": "magnetic ordering temperature, exchange couplings and magnons", "method": {"name": "r²SCAN linear response, with a classical Monte Carlo", "program": "The DFT code and UppASD 6.0.2"}, "notes": ["These values belong to the calculated collinear order, which may well not be the real one, and another order would have others.", "The spins are turned slightly, with all the electrons free to relax, and the energy is mapped on E = −Σ J e·e over pairs of unit vectors, so a positive J favours parallel spins.", "The response leaves out the U with which the crystal was relaxed.", "The model leaves out anisotropy, which can hold a collinear order against a small gain.", "The Curie–Weiss temperature is much rougher than an ordering temperature, and can have the wrong sign where couplings compete.", "A coupling's neighbours are the number of such pairs that an atom of its first site has, on average.", "An element's sites are numbered as they come in the structure.", "The remaining notes are on the crystal's structure and ground state.", "r²SCAN+U+rVV10 can choose the wrong magnetic order, or give one to a crystal that really has none."], "caution": "Some of these results are doubtful; see the notes after them.", "values": {"curie_temperature_K": null, "mean_field_temperature_K": null, "curie_weiss_temperature_K": 29, "model_keeps_the_order": false, "magnon_bandwidth_meV": null, "mean_spins_with_what_they_induce_μB": {"Mn1": 4.26, "Mn2": 4.87}, "chief_couplings": [{"pair": "Mn2–Mn2", "distance_Å": 3.59, "neighbours": 2, "J_meV": -1.08}, {"pair": "Mn2–Mn2", "distance_Å": 7.03, "neighbours": 2, "J_meV": 1.02}, {"pair": "Mn2–Mn2", "distance_Å": 7.19, "neighbours": 2, "J_meV": 2.08}, {"pair": "Mn2–Mn2", "distance_Å": 7.19, "neighbours": 4, "J_meV": -0.03}, {"pair": "Mn2–Mn2", "distance_Å": 7.31, "neighbours": 2, "J_meV": -0.62}, {"pair": "Mn2–Mn2", "distance_Å": 7.31, "neighbours": 2, "J_meV": 0.19}, {"pair": "Mn1–Mn2", "distance_Å": 3.65, "neighbours": 4, "J_meV": -0.14}, {"pair": "Mn1–Mn1", "distance_Å": 7.03, "neighbours": 2, "J_meV": 3.48}, {"pair": "Mn1–Mn1", "distance_Å": 7.19, "neighbours": 2, "J_meV": 2.62}, {"pair": "Mn1–Mn1", "distance_Å": 7.19, "neighbours": 4, "J_meV": 0.12}]}, "structure": {"cell": {"a": 12.719, "b": 7.19, "c": 7.03, "beta": 124.9}, "sites": [["Li", "2a", 0, 0, 0], ["Mn", "2b", 0, 0.5, 0], ["Mn", "4e", 0.25, 0.25, 0], ["Cl", "4i", 0.2418, 0, 0.2315], ["Cl", "4i", 0.2482, 0, 0.7472], ["Cl", "8j", 0.0031, 0.2673, 0.7664]], "relaxed_in": "r²SCAN+U+rVV10 (U = 1.7 eV on Mn)", "starting_structure": "a calculated one from the Alexandria database"}, "ground_state": {"method": "r²SCAN+U+rVV10", "program": "dft", "energy_above_hull_meV_per_atom": 11, "magnetic_order": "ferromagnetic", "kind_of_order_is_decided_in_this_method": false}, "notes_on_the_results": {"notes": ["An oxide or a halide without a gap is often a false metal, whose couplings can be far from the real crystal's.", "In this calculation it is a metal. The moments on Cl1 (0.12 μB) and Cl2 (0.19 μB) count as induced, and not as spins. Induced moments are by Hirshfeld's partitioning.", "All of one atom's couplings add up to: Mn1 +15.1, Mn2 +4.74 meV. The model fades them out between 12 and 24 Å, and each sum is of the faded ones, though the chief couplings are given whole.", "Cooled in UppASD, the model ends in a spiral or canted state, 1.1 meV per spin below this order. That gain is 21.4% of the cooled state's energy. In that state the Mn2–Mn2 pairs at 3.59 Å that are parallel in this order have a mean cosine of −0.96, and the Mn2–Mn2 pairs at 7.19 Å that are parallel in this order have a mean cosine of −0.31.", "In a classical Monte Carlo (UppASD) the cooled state orders at 35 K, against 54 K in mean field. Since that state isn't the collinear order that was calculated, neither of its temperatures is given as a value. Couplings from small turns may not hold so far from the calculated order, so they suggest only that turning some spins would lower it.", "The response is on a k-mesh of 343 points, with a smearing of 0.1 eV.", "A metal's distant couplings converge slowly. In our test on 142 metals of up to 16 atoms, by the force theorem, a k-mesh 1.5 times as fine, with the couplings faded out by 36 Å, changed the mean-field temperature by a median 1%. It changed those stiffnesses and magnon speeds that we would give as values by a median 3%, and one in ten by over 14%, and it reversed the order's stability against small turns in 9 of the metals.", "The remaining notes are on the crystal's structure and ground state.", "The magnetic order is undecided, since the lowest states are too close to rank with confidence.", "The ground state's Fermi level lies about 0.4 eV below a gap of about 2.6 eV, with 1 hole between them for every 12 atoms.", "The crystal comes out as a metal with its U, which suits insulators: a U favours moments, and an order of charges or orbitals that would open a gap can be missed."]}, "run_times": {"this_property": ["r²SCAN single point (12 atoms, 60 k-points, spin-polarised, light settings): 18 s on 4 vCPUs (AMD EPYC).", "r²SCAN single point with exchange couplings (12 atoms, 7×7×7 k-mesh, spin-polarised): 11 min on 8 vCPUs (Intel Xeon).", "UppASD, classical Heisenberg Monte Carlo temperature scan with the model's ground state (3 spins and 976 couplings per cell, supercells of some thousands of spins): 2.5 min on 2 vCPUs (Intel Xeon).", "Together these used 94 vCPU-minutes."]}}